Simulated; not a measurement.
{"formula": "BaSrPt2As2", "space_group": "P-3m1", "property": "relaxed structure and formation energy", "method": {"name": "r²SCAN+rVV10", "program": "our DFT code"}, "notes": ["A learned potential took the relaxation's first steps, and DFT finished it. No distortion of lower symmetry was looked for, except any that an order of spins or orbitals brings, so the crystal may be unstable against one.", "The values with spin–orbit coupling rest on a further run, with no atom moved. All the others leave it out. In our tests on six compounds, our DFT code and VASP differed by 0.01 eV per atom on average in the coupling's effect on the formation energy.", "The hull is built from a list of measured and predicted phases of these elements, in the same method. Most of those were relaxed by a learned potential and then loosely by DFT, which in a few left the potential's cell as it was.", "In our tests the cohesive energies of 22 transition metals missed by 0.4 eV per atom on average, and a compound carries its elements' errors in proportion.", "The states at the Fermi level are averaged over about 0.1 eV.", "The formation energy is relative to bcc Ba, fcc Sr (ferromagnetic in r²SCAN+rVV10, unlike the real metal; the moments lower that metal by about 8 meV per Sr atom), fcc Pt and grey As.", "Our list of phases has no other structure of this formula, so none was compared."], "structure": {"cell": {"a": 4.278, "c": 9.256}, "sites": [["Ba", "1a", 0, 0, 0], ["Sr", "1b", 0, 0, 0.5], ["Pt", "2d", "1/3", "2/3", 0.263], ["As", "2d", "1/3", "2/3", 0.7422]], "relaxed_in": "r²SCAN+rVV10", "before_relaxation": {"source": "a calculated one from the Alexandria database", "space_group": "P-3m1", "cell": {"a": 4.328, "c": 9.412}, "sites": [["Ba", "1a", 0, 0, 0], ["Sr", "1b", 0, 0, 0.5], ["Pt", "2d", "1/3", "2/3", 0.2641], ["As", "2d", "1/3", "2/3", 0.7433]]}}, "values": {"formation_energy_eV_per_atom": -1.126, "energy_above_hull_meV_per_atom": 23, "cohesive_energy_eV_per_atom": 4.88, "band_gap_eV": 0.0, "states_at_fermi_level_per_eV_per_atom": 0.71, "unenhanced_sommerfeld_coefficient_mJ_per_K2_per_mol_of_atoms": 1.67, "density_g_per_cm3": 8.66, "volume_Å3_per_atom": 24.45, "magnetic_order": "none", "formation_energy_with_spin_orbit_eV_per_atom": -1.098, "band_gap_with_spin_orbit_eV": 0.0, "states_at_fermi_level_with_spin_orbit_per_eV_per_atom": 0.68, "dimensions_of_bonding": 3, "is_polar": false, "nearest_neighbours_Å": {"Pt–As": 2.47, "Sr–Pt": 3.3, "Ba–As": 3.43}, "neighbours": {"Ba": "6 As at 3.43 Å [BaAs₆ octahedron, angles 77 to 103°]", "Sr": "6 Pt at 3.30 Å and 6 As at 3.34 Å [SrAs₆ octahedron, angles 80 to 100°]", "Pt": "3 As at 2.47 Å and 3 Sr at 3.30 Å [PtAs₃ trigonal plane]", "As": "3 Pt at 2.47 Å, 3 Sr at 3.34 Å and 3 Ba at 3.43 Å [AsPt₃Sr₃Ba₃ tricapped trigonal prism]"}, "shortest_distances_of_other_pairs_Å": {"Ba–Pt": 3.47}, "lowest_mixture_of_other_formulas": [{"formula": "BaPtAs", "space_group": "P2_13", "share_of_atoms": 0.5, "formation_energy_eV_per_atom": -1.148, "structure_is_from": "the Materials Project"}, {"formula": "SrPtAs", "space_group": "I4_1md", "share_of_atoms": 0.5, "formation_energy_eV_per_atom": -1.151, "structure_is_from": "Alexandria"}], "energy_above_that_mixture_meV_per_atom": 23}, "notes_on_the_results": {"notes": ["Through its 6 As, Ba shares faces with 2 Sr, edges with 6 Ba and 6 Pt, and corners with 12 Sr and 6 Pt. Through its 6 As, Sr shares faces with 2 Ba, edges with 6 Sr and 6 Pt, and corners with 12 Ba and 6 Pt. Through its 3 As, Pt shares edges with 3 Ba and 3 Sr, and corners with 3 Ba, 3 Sr and 6 Pt (Pt–As–Pt 120°).", "No lower state came from starting with parallel or opposed spins."], "on_the_method": {"known_error": "On compounds with a large volume per atom in our tests, it missed measured formation enthalpies by 0.06 eV per atom and volumes by 1.7% on average. Its competing phases and elements may have used any of our builds. Put on one zero, their energies agreed within 0.13 meV per atom in nine of ten, but about one magnetic run in fifty ended in another state."}}, "run_times": {"relaxation_and_ground_state": ["The learned potential PET-MAD, first guess at the structure, which DFT may not use (6 atoms): 12 s on 4 vCPUs (Intel Xeon).", "Our DFT code, r²SCAN+rVV10 single point, 8 runs (6 atoms): from 9 s (243 k-points, light settings) to 20 s (882 k-points) on 4 vCPUs (AMD EPYC), summing to 1.8 min.", "Our DFT code, r²SCAN+rVV10 single point, 4 runs (12 atoms, 128 k-points, spin-polarised, light settings): 8 to 11 s each on 16 vCPUs (AMD EPYC), summing to 38 s.", "Our DFT code, r²SCAN+rVV10 relaxation (6 atoms, 300 k-points, 5 steps): 11 s on 16 vCPUs (AMD EPYC).", "Our DFT code, r²SCAN+rVV10 single point with band energies (6 atoms, 405 k-points, bands at 191 k-points): 8 s on 16 vCPUs (AMD EPYC).", "Our DFT code, r²SCAN+rVV10 single point with density of states (6 atoms, 196 k-points, 1,568-point k-mesh for the density of states): 8 s on 16 vCPUs (AMD EPYC).", "Our DFT code, r²SCAN+rVV10+SOC single point with density of states (6 atoms, 196 k-points, 1,568-point k-mesh for the density of states): 20 s on 16 vCPUs (AMD EPYC).", "Together these used 31 vCPU-minutes."]}}